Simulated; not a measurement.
{"formula": "MgTiIr2", "space_group": "Fm-3m", "property": "Bader charges", "method": {"name": "r²SCAN, with Bader's analysis of the density", "program": "our DFT code", "known_error": "In our tests on over 100 crystals, our DFT code's and VASP's mean charges of an element differed by 0.01 e in the median, and by about 0.3 e at most, in perchlorates, where our DFT code's match a calculation with all the electrons."}, "notes": ["A Bader charge is not an oxidation state: in a salt it's usually smaller, and in an alloy it also counts how the atoms share the space.", "Our own script averages the atoms' charges, and gives any maximum of the density on a bond between two like atoms of a non-metal or metalloid to those atoms.", "The values leave out spin–orbit coupling.", "The remaining notes are on the crystal's structure and ground state.", "In an intermetallic compound, boride, carbide or silicide of a transition metal, the gap in r²SCAN can be too wide as well as too narrow.", "With spin–orbit coupling a gap in r²SCAN is usually too narrow, so it needn't be nearer the real one than the gap without."], "structure": {"cell": {"a": 6.153}, "sites": [["Mg", "4a", 0, 0, 0], ["Ti", "4b", 0.5, 0.5, 0.5], ["Ir", "8c", 0.25, 0.25, 0.25]], "relaxed_in": "r²SCAN", "starting_structure": "a calculated one from the Open Quantum Materials Database"}, "values": {"mean_charges_e": {"Mg": 1.62, "Ti": 1.62, "Ir": -1.62}, "mean_basin_volumes_Å3": {"Mg": 4.6, "Ti": 8.6, "Ir": 22.5}}, "ground_state": {"method": "r²SCAN", "program": "our DFT code", "energy_above_hull_meV_per_atom": 0, "magnetic_order": "none"}, "run_times": {"this_property": ["Our DFT code, r²SCAN single point with Bader charges (4 atoms, 9×9×9 k-mesh): 5 s on 4 vCPUs (AMD EPYC)."]}}